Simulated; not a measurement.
{"formula": "CaScAsO", "space_group": "Pmma", "property": "effective masses", "method": {"name": "r²SCAN without spin–orbit coupling or phonons, as the bare bands' conductivity masses, averaged over each edge's carriers at 300 K", "program": "The DFT code and BoltzTraP2 26.3.1", "known_error": "Our tests don't cover masses that fail their checks, or that are from a gap under 0.1 eV."}, "notes": ["Carrier masses, by BoltzTraP2 on the DFT code's bands in r²SCAN without spin–orbit coupling, whose gap is 0.10 eV. They are averaged over the carriers in all of a band edge's valleys at 300 K, with one relaxation time. Below, k is in the reciprocal axes of the conventional cell. The figures in these notes are only a guide, and aren't given as values."], "caution": "Some of these results are doubtful; see the notes after them.", "structure": {"cell": {"a": 6.12, "b": 4.042, "c": 6.67}, "sites": [["Ca", "2e", 0.25, 0, 0.346], ["Sc", "2b", 0, 0.5, 0], ["As", "2e", 0.25, 0, 0.7945], ["O", "2f", 0.25, 0.5, 0.2037]], "relaxed_in": "r²SCAN", "starting_structure": "a calculated one from the Open Quantum Materials Database"}, "values": {"electron_mass_mₑ": null, "hole_mass_mₑ": null}, "ground_state": {"method": "r²SCAN", "program": "dft", "energy_above_hull_meV_per_atom": 75, "magnetic_order": "none"}, "notes_on_the_results": {"notes": ["Electrons, whose edge lies at Γ: 0.060 mₑ along b, 0.38 along a and 2.02 along c, with a harmonic mean of 0.15. Their density-of-states mass, with all bands and valleys, is 0.30 mₑ. At the edge's own wavevector, the next band lies 1.10 eV higher. Among the states within 0.1 eV of the edge, that vertical distance falls to about 0.99 eV.", "Holes, whose edge lies at the zone-boundary point k = (0, 0, 0.5): 0.048 mₑ along b, 0.40 along a and 3.33 along c, with a harmonic mean of 0.13. Their density-of-states mass, with all bands and valleys, is 0.36 mₑ. At the edge's own wavevector, the next band lies 1.10 eV lower. Among the states within 0.1 eV of the edge, that vertical distance falls to about 0.87 eV.", "With a gap under 0.1 eV the masses are unsure, since a slight error in the levels could close it, or change a light mass greatly.", "The remaining notes are on the crystal's structure and ground state.", "In r²SCAN, a gap as narrow as this crystal's is often half the real one, or less."]}, "run_times": {"this_property": ["r²SCAN single point with band energies, 2 runs (8 atoms, 144 k-points): 14 s (bands at 69 k-points) and 18 s (bands at 75 k-points) on 4 vCPUs (AMD EPYC).", "r²SCAN single point with band energies, 4 runs (8 atoms, 144 k-points): from 8 s (bands at 250 k-points) to 9 s (bands at 320 k-points) on 16 vCPUs (AMD EPYC), summing to 34 s.", "BoltzTraP2, band interpolation and Boltzmann transport (8 atoms, 2 bands, 526 irreducible k-points): 24 s on 4 vCPUs (Intel Xeon).", "Together these used 13 vCPU-minutes."]}}